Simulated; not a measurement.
{"formula": "TiNbZn6", "space_group": "P4/mmm", "property": "Bader charges", "method": {"name": "r²SCAN, with Bader's analysis of the density", "program": "our DFT code", "known_error": "In our tests on over 100 crystals, our DFT code's and VASP's mean charges of an element differed by 0.01 e in the median, and by about 0.3 e at most, in perchlorates, where our DFT code's match a calculation with all the electrons."}, "notes": ["Sites are numbered by element in the order of the structure's list, and are given only where an element's atoms differ by 0.05 e or more.", "A Bader charge is not an oxidation state: in a salt it's usually smaller, and in an alloy it also counts how the atoms share the space.", "Our own script averages the atoms' charges, and gives any maximum of the density on a bond between two like atoms of a non-metal or metalloid to those atoms.", "Electrons between the atoms, as in an electride, count as an atom's unless the density has a maximum there.", "The remaining notes are on the crystal's structure and ground state.", "r²SCAN can give a metal moments that are too large, or that the real one lacks, and can choose the wrong order."], "values": {"mean_charges_e": {"Ti": 1.25, "Nb": 0.82, "Zn": -0.34}, "charges_of_unlike_sites_e": {"Zn1": -0.4, "Zn2": -0.26, "Zn3": -0.35}, "mean_basin_volumes_Å3": {"Ti": 11.2, "Nb": 15.6, "Zn": 15.2}}, "structure": {"cell": {"a": 3.899, "c": 7.763}, "sites": [["Ti", "1a", 0, 0, 0], ["Nb", "1b", 0, 0, 0.5], ["Zn", "1c", 0.5, 0.5, 0], ["Zn", "1d", 0.5, 0.5, 0.5], ["Zn", "4i", 0, 0.5, 0.249]], "relaxed_in": "r²SCAN", "starting_structure": "a calculated one from the Alexandria database"}, "ground_state": {"method": "r²SCAN", "program": "our DFT code", "energy_above_hull_meV_per_atom": 3, "magnetic_order": "antiferromagnetic"}, "run_times": {"this_property": ["Our DFT code, r²SCAN single point with Bader charges (16 atoms, 400 k-points, spin-polarised): 41 s on 16 vCPUs (AMD EPYC)."]}}